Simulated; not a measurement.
{"formula": "Ra2YbSbO6", "space_group": "Fm-3m", "property": "effective masses", "method": {"name": "r²SCAN without spin–orbit coupling or phonons, as the bare bands' conductivity masses, averaged over each edge's carriers at 300 K", "program": "The DFT code and BoltzTraP2 26.3.1"}, "notes": ["The distance to the next band is the least at one k-point, among the states within 0.1 eV of the edge.", "The masses are averaged over magnetic domains.", "Spin–orbit coupling on its heavy atoms can change the masses markedly.", "The moments are held in their order, which a real crystal may have lost at 300 K. Another order, even of nearly the same energy, can halve or double a heavy mass.", "The remaining notes are on the crystal's structure and ground state.", "Nearly all the compounds of Ra from which the hull is built are copies of like elements' compounds, so a missing competing phase is likelier than usual.", "r²SCAN binds trivalent Yb too weakly, by about 0.6 eV for each Yb atom beyond its usual error, and divalent YbCl₂ by 0.4, in our tests against measurement. It also puts Yb's filled 4f levels too high, which narrows the gap of a compound of divalent Yb or closes it.", "Beside the open 4f shell of trivalent Ce, Eu or Yb, the gap in r²SCAN usually opens at the 4f levels, and was 4 to 8 times too narrow in our tests on five oxides.", "r²SCAN can choose the wrong magnetic order, or give one to a crystal that really has none."], "caution": "Some of these results are doubtful; see the notes after them.", "structure": {"cell": {"a": 8.472}, "sites": [["Ra", "8c", 0.25, 0.25, 0.25], ["Yb", "4a", 0, 0, 0], ["Sb", "4b", 0.5, 0.5, 0.5], ["O", "24e", 0.2628, 0, 0]], "relaxed_in": "r²SCAN", "starting_structure": "a guess, made by putting other elements into another crystal's structure, with its cell estimated from like compounds, by learned potentials and a fit to DFT's volumes"}, "values": {"electron_mass_mₑ": 11, "electron_density_of_states_mass_mₑ": 8.5, "effective_density_of_conduction_states_at_300_K_per_cm3": 6.3e+20, "distance_to_the_next_conduction_band_of_its_spin_eV": 3.41, "hole_mass_mₑ": 4.0, "hole_density_of_states_mass_mₑ": 5.1, "effective_density_of_valence_states_at_300_K_per_cm3": 2.9e+20, "distance_to_the_next_valence_band_of_its_spin_eV": 0.04}, "ground_state": {"method": "r²SCAN", "program": "dft", "energy_above_hull_meV_per_atom": 0, "magnetic_order": "antiferromagnetic", "kind_of_order_is_decided_in_this_method": false}, "notes_on_the_results": {"notes": ["The gap of these bands, 0.80 eV, is well under HSE06's, 4.51, so their edges may be other states than the real ones, or have other shapes.", "The magnetic cell is twice as large as the crystal's primitive cell. That folds the bands, so the next band can be the same one, brought from another wavevector.", "The remaining notes are on the crystal's structure and ground state.", "The magnetic order is undecided, since the lowest states are too close to rank with confidence."], "on_the_method": {"known_error": "We have no test on magnets or on bands as narrow as its electrons' and holes', whose masses depend strongly on the functional, and whose real carriers often hop as small polarons."}}, "run_times": {"this_property": ["r²SCAN single point with band energies, 5 runs (20 atoms, 147 k-points, spin-polarised): from 94 s (bands at 22 k-points) to 3.7 min (bands at 297 k-points) on 16 vCPUs (Intel Xeon), summing to 14 min.", "BoltzTraP2, band interpolation and Boltzmann transport (20 atoms, 20 bands, 336 irreducible k-points): 7 s on 4 vCPUs (AMD EPYC).", "Together these used 3.6 vCPU-hours."]}}